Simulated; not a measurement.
{"formula": "EuO", "space_group": "Fm-3m", "property": "relaxed structure and ground state", "method": {"name": "PBE0", "program": "our DFT code", "in_general": "The crystal is relaxed with density functional theory in our DFT code, a plane-wave PAW code, using PBE0, a hybrid functional with a quarter of exact exchange, with spin. DFT starts from a learned potential's guess (PET-MAD or PET-OMat) where that lies near the starting structure, and from the starting structure too where the guess goes far. A few collinear magnetic orders are tried wherever a moment survives, and the relaxation keeps the starting symmetry unless such an order lowers it. All this is at 0 K, for perfectly ordered crystals, without zero-point energy, spin–orbit coupling, a Hubbard U or long-range dispersion forces. Here r²SCAN relaxes each crystal first and searches its magnetic orders. PBE0 then relaxes it again on a coarser k-mesh, and its energy is corrected to the usual mesh by the change that r²SCAN shows between the two. In HSE06, where we tested it, that leaves an error of about 2 meV per atom in an insulator, and up to 20 in a metal. Where both functionals give a crystal no moments and a gap of over 0.15 eV, and r²SCAN shows that the coarser mesh displaces its structure, that is corrected in the same way.", "caveats": ["With divalent europium a hybrid's gap can depend on the code. In HSE06, on the same structures of 18 such crystals, VASP's gap was 6 to about 75% narrower than that of our DFT code, with a median of 13%. The difference was mostly about 0.2 eV, so it matters most in narrow gaps. Our DFT code is probably nearer to HSE06's own result, since its all-electron and PAW gaps agreed within 3% in three such crystals, though no independent code has confirmed that."]}, "notes": ["Eu's 4f electrons are in the valence. Functionals often place such levels poorly, and we haven't tested PBE0 on them."], "caution": "Some of these results are doubtful; see the notes after them.", "structure": {"cell": {"a": 5.124}, "sites": [["Eu", "4a", 0, 0, 0], ["O", "4b", 0.5, 0.5, 0.5]], "relaxed_in": "PBE0", "starting_structure": "a measured one from the Crystallography Open Database", "before_relaxation": {"space_group": "Fm-3m", "cell": {"a": 5.144}, "sites": [["Eu", "4a", 0, 0, 0], ["O", "4b", 0.5, 0.5, 0.5]]}}, "values": {"volume_Å3_per_atom": 16.82, "density_g_per_cm3": 8.29, "formation_energy_eV_per_atom": -2.76, "band_gap_eV": 0.89, "least_direct_gap_eV": 1.0, "magnetic_order": "ferromagnetic", "net_spin_moment_μB_per_formula_unit": 7.0, "largest_atomic_spin_moment_μB": 6.78}, "measured": ["Measured at an unlisted temperature: a = 5.144 Å (Wyckoff, Crystal Structures, volume 1, 1963; COD 9008633). The relaxed volume is 1.2% smaller."], "notes_on_the_results": {"notes": ["Relaxed EuO: space group Fm-3m, 2 atoms in the primitive cell, 16.82 Å³ per atom, 8.29 g/cm³", "Neighbours: Eu has 6 O at 2.56 Å [EuO₆ octahedron]. O has 6 Eu at 2.56 Å. The shortest Eu–Eu distance is 3.62 Å.", "Formation energy: −2.760 eV per atom, from distorted bcc Eu (space group Cmme, antiferromagnetic in the lowest state that our search found in PBE0) and O₂ molecules.", "Magnetism: ferromagnetic, with a net moment of 7.00 μB per formula unit (μ₀M = 2.425 T). The pairs that O bridges at over 140° are Eu–O–Eu at 5.12 Å (180°). The moments within atomic spheres, whose radii are about 0.4 of each atom's shortest bond and so grow with it, are Eu 6.78, O −0.07 μB. r²SCAN searched the magnetic orders from six collinear starts, and its best with opposed spins was then relaxed in PBE0 too. In PBE0 that lies 20 meV per Eu above parallel spins. r²SCAN ranked the orders without a gap, which changes the couplings, so an order that wasn't tried in PBE0 may lie lower. In r²SCAN itself, the best order with opposed spins lies 43 meV per Eu above parallel spins.", "PBE0 began from r²SCAN's result, and ran on a coarser k-mesh. r²SCAN makes this crystal a metal, unlike PBE0, so it can't correct the energy for that mesh, which may leave it off by a few meV per atom.", "r²SCAN had relaxed the crystal to 16.07 Å³ per atom.", "Band gap (PBE0): 0.89 eV, indirect, from Γ to X. Both edges belong to the majority spin. The least direct gap within one spin is 1.00 eV, at X. On this structure r²SCAN has no gap."]}, "run_times": {"this_calculation": ["Our DFT code, r²SCAN single point, 11 runs (spin-polarised): from 5 s (2 atoms, 7×7×7 k-mesh) to 43 s (4 atoms, 2,916 k-points) on 4 vCPUs (Intel Xeon), summing to 2.1 min.", "Our DFT code, r²SCAN single point (8 atoms, 2,000 k-points, spin-polarised): 53 s on 16 vCPUs (Intel Xeon).", "Our DFT code, r²SCAN relaxation, 4 runs (spin-polarised): from 16 s (2 atoms, 14×14×14 k-mesh, 4 steps) to 2.6 min (4 atoms, 576 k-points, 5 steps) on 4 vCPUs (Intel Xeon), summing to 3.9 min.", "Our DFT code, r²SCAN relaxation, 2 runs (spin-polarised): 62 s (4 atoms, 3,042 k-points, 2 steps) and 2.1 min (8 atoms, 432 k-points, 5 steps) on 16 vCPUs (Intel Xeon).", "Our DFT code, r²SCAN+U single point, 13 runs (spin-polarised): from 2 s (2 atoms, 7×7×7 k-mesh) to 75 s (2 atoms, 20×20×20 k-mesh) on 4 vCPUs (Intel Xeon), summing to 4.0 min.", "Our DFT code, r²SCAN+U single point (8 atoms, 2,000 k-points, spin-polarised): 98 s on 16 vCPUs (Intel Xeon).", "Our DFT code, r²SCAN+U search for the lowest filling of the orbitals, 2 runs (2 atoms, 4×4×4 k-mesh, spin-polarised, light settings): 2 to 6 s each on 4 vCPUs (Intel Xeon).", "Our DFT code, PBE0 single point, 6 runs (spin-polarised): from 25 s (2 atoms, 432 k-points) to 11 min (4 atoms, 864 k-points) on 16 vCPUs (Intel Xeon), summing to 24 min.", "Our DFT code, PBEsol+U single point, 6 runs (spin-polarised): from 1 s (2 atoms, 4×4×4 k-mesh) to 3 s (4 atoms, 32 k-points) on 4 vCPUs (Intel Xeon), summing to 12 s.", "Our DFT code, PBEsol+U search for the lowest filling of the orbitals, 3 runs (spin-polarised, light settings): from 2 s (2 atoms, 4×4×4 k-mesh) to 8 s (4 atoms, 32 k-points) on 4 vCPUs (Intel Xeon), summing to 12 s.", "Our DFT code, PBE0 relaxation, 2 runs (spin-polarised, 5 steps): 11 min (4 atoms, 864 k-points) and 15 min (2 atoms, 12×12×12 k-mesh) on 16 vCPUs (Intel Xeon).", "Our DFT code, r²SCAN single point with band energies, 2 runs (2 atoms, 18×18×18 k-mesh, spin-polarised): 13 s (bands at 199 k-points) and 13 s (bands at 3 k-points) on 4 vCPUs (Intel Xeon).", "Our DFT code, PBE0 single point with band energies, 2 runs (2 atoms, 432 k-points, bands at 1 k-point, spin-polarised): 16 to 43 s each on 16 vCPUs (Intel Xeon).", "Together these used 16 vCPU-hours."]}}